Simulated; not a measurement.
{"formula": "Sr2Au6InAl", "space_group": "C2/m", "property": "plasma frequency and Fermi velocity", "method": {"name": "r²SCAN", "program": "The DFT code and BoltzTraP2 26.3.1", "known_error": "In our tests on 28 metals, its plasma frequencies missed the measured ones by 13% in the median and were mostly too high, most of all in the magnets Fe and FeSn, at 1.7 and 2.6 times the measured."}, "notes": ["BoltzTraP2 interpolated the bands from 14336 irreducible k-points. The sums over the Fermi surface are at 300 K, without spin–orbit coupling. The plasma frequency is Drude's, unscreened. All electrons are taken to have one mean free path λ, which isn't calculated. Correlations that make electrons heavier are left out."], "structure": {"cell": {"a": 12.732, "b": 5.684, "c": 8.971, "beta": 131.93}, "sites": [["Sr", "4i", 0.2547, 0, 0.7991], ["Au", "4i", 0.2538, 0, 0.3914], ["Au", "8j", 0.0053, 0.2504, 0.2684], ["In", "2a", 0, 0, 0], ["Al", "2d", 0, 0.5, 0.5]], "relaxed_in": "r²SCAN", "starting_structure": "a calculated one from the Alexandria database"}, "values": {"plasma_frequency_eV": 4.01, "rms_fermi_velocity_1e5_m_per_s": 5.92, "resistivity_times_mean_free_path_1e-16_ohm_m2": 19.8, "lowest_plasma_frequency_eV": 3.07, "highest_plasma_frequency_eV": 4.6, "resistivity_times_mean_free_path_along_best_axis_1e-16_ohm_m2": 15.4, "resistivity_times_mean_free_path_along_worst_axis_1e-16_ohm_m2": 30.9}, "ground_state": {"method": "r²SCAN", "program": "dft", "energy_above_hull_meV_per_atom": 91, "magnetic_order": "none"}, "notes_on_the_results": {"notes": ["The plasma frequency is 4.60 eV at 4° from c, 4.19 along b and 3.07 at 4° from the normal to the bc plane, with a root mean square of 4.01. On their own k-mesh, these sums have 0.42 states per eV and atom at the Fermi level.", "The resistivity times λ is 15.4 × 10⁻¹⁶ Ω m² at 4° from c, 18.6 along b and 30.9 at 4° from the normal to the bc plane, with a harmonic mean of 19.8."]}, "run_times": {"this_property": ["r²SCAN single point with band energies, 29 runs (10 atoms, 180 k-points): from 22 s (bands at 320 k-points) to 52 s (bands at 1,024 k-points) on 16 vCPUs (Intel Xeon), summing to 18 min.", "BoltzTraP2, band interpolation and Boltzmann transport, 4 runs (10 atoms): from 3 s (6 bands, 95 irreducible k-points) to 19 s (6 bands, 1,876 irreducible k-points) on 4 vCPUs, summing to 40 s.", "BoltzTraP2, band interpolation and Boltzmann transport, 2 runs (10 atoms, 7 bands): 58 s (4,941 irreducible k-points) and 11 min (14,336 irreducible k-points) on 32 vCPUs.", "Together these used 11 vCPU-hours."]}}